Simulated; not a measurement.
{"formula": "C4H10ClNO", "space_group": "P-1", "property": "relaxed structure and formation energy", "method": {"name": "r²SCAN+rVV10", "program": "dft", "known_error": "On molecular and organic crystals with hydrogen in our tests, none with a Hubbard U, it put 14 formation energies 0.1 eV per atom below their measured enthalpies, and made volumes 5% too small, on average. Its competing phases and elements may have used any of our builds. Put on one zero, their energies agreed within 0.13 meV per atom in nine of ten, but about one magnetic run in fifty ended in another state."}, "notes": ["The hull is built from a list of measured and predicted phases of these elements, in the same method. Most of those were relaxed by a learned potential and then loosely by DFT, which in a few left the potential's cell as it was.", "The formation energy leaves out zero-point energy, which matters with so much hydrogen, and in our tests those of compounds rich in N–H bonds lay 0.06 to 0.19 eV per atom below their measured enthalpies.", "The cohesive energy is relative to free atoms, and not to free molecules.", "An organic compound can lie far above the hull and still keep, since its bonds change only over high barriers.", "The groups are judged by their atoms' distances, and leave out bonds to metals.", "A label such as C1 counts that element's sites, in the structure's order.", "The formation energy is relative to graphite, H₂ molecules, O₂ molecules, N₂ molecules and Cl₂ molecules.", "In a crystal of molecules, the gap in r²SCAN+rVV10 was typically 35 to 45% narrower than by G₀W₀ in our tests."], "structure": {"cell": {"a": 4.956, "b": 7.762, "c": 8.14, "alpha": 99.5, "beta": 104.37, "gamma": 93.8}, "sites": [["C", "2i", 0.0616, 0.3045, 0.3681], ["C", "2i", 0.0724, 0.1569, 0.2169], ["C", "2i", 0.0858, 0.4373, 0.2517], ["C", "2i", 0.2334, 0.8346, 0.4992], ["H", "2i", 0.0825, 0.4785, 0.7681], ["H", "2i", 0.0535, 0.826, 0.387], ["H", "2i", 0.1051, 0.9455, 0.8257], ["H", "2i", 0.149, 0.7246, 0.9872], ["H", "2i", 0.232, 0.3181, 0.4858], ["H", "2i", 0.202, 0.2898, 0.0307], ["H", "2i", 0.2903, 0.5124, 0.2801], ["H", "2i", 0.2707, 0.1008, 0.2287], ["H", "2i", 0.2591, 0.9635, 0.5834], ["H", "2i", 0.4199, 0.8174, 0.4534], ["O", "2i", 0.1983, 0.6971, 0.5911], ["N", "2i", 0.05, 0.2895, 0.0992], ["Cl", "2i", 0.453, 0.2407, 0.8637]], "relaxed_in": "r²SCAN+rVV10", "before_relaxation": {"source": "a measured one from the Crystallography Open Database", "space_group": "P-1", "cell": {"a": 4.902, "b": 7.975, "c": 8.413, "alpha": 100.4, "beta": 102.42, "gamma": 94.08}, "sites": [["C", "2i", 0.0557, 0.3087, 0.3543], ["C", "2i", 0.0681, 0.1607, 0.2098], ["C", "2i", 0.0678, 0.4322, 0.2363], ["C", "2i", 0.228, 0.8241, 0.5025], ["H", "2i", 0.091, 0.502, 0.787], ["H", "2i", 0.093, 0.81, 0.404], ["H", "2i", 0.1, 0.934, 0.814], ["H", "2i", 0.161, 0.734, 0.959], ["H", "2i", 0.175, 0.321, 0.455], ["H", "2i", 0.179, 0.29, 0.046], ["H", "2i", 0.229, 0.514, 0.244], ["H", "2i", 0.252, 0.117, 0.209], ["H", "2i", 0.252, 0.94, 0.564], ["H", "2i", 0.388, 0.821, 0.462], ["O", "2i", 0.2023, 0.6942, 0.5976], ["N", "2i", 0.0356, 0.2827, 0.0911], ["Cl", "2i", 0.4468, 0.235, 0.8591]]}}, "values": {"formation_energy_eV_per_atom": -0.296, "energy_above_hull_meV_per_atom": 217, "cohesive_energy_eV_per_atom": 4.01, "band_gap_eV": 5.79, "gap_is_direct": false, "least_direct_gap_eV": 5.94, "density_g_per_cm3": 1.38, "volume_Å3_per_atom": 8.74, "magnetic_order": "none", "covalent_groups_of_non_metals_per_formula_unit": {"C4H10NO": 1}, "dimensions_of_bonding": 0, "is_polar": false, "nearest_neighbours_Å": {"H–N": 1.04, "C–H": 1.09, "C–O": 1.41, "H–Cl": 2.02}, "neighbours": {"C1": "1 H at 1.09 Å, 1 O at 1.41 Å and 2 C at 1.53 and 1.55 Å", "C2 and C3": "2 H at 1.09 Å (111° apart), 1 N at 1.51 Å and 1 C at 1.53 to 1.55 Å (N–C–C 90 to 91°)", "C4": "3 H (1 at 1.09 and 2 at 1.10 Å) and 1 O at 1.43 Å", "H1, H2, H3, H5, H7, H8, H9 and H10": "1 C at 1.09 to 1.10 Å", "H4 and H6": "1 N at 1.04 to 1.05 Å, facing 1 Cl at 2.02 to 2.07 Å (N–H···Cl 168 to 175°)", "O": "2 C at 1.41 and 1.43 Å (111° apart)", "N": "2 H at 1.04 and 1.05 Å (109° apart) and 2 C at 1.51 Å (C–N–C 90°)", "Cl": "2 H at 2.02 and 2.07 Å (106° apart)"}, "lowest_mixture_of_other_formulas": [{"formula": "NH4Cl", "space_group": "P-43m", "share_of_atoms": 0.353, "formation_energy_eV_per_atom": -0.706, "structure_is_from": "the Materials Project"}, {"formula": "CH4", "space_group": "I-43m", "share_of_atoms": 0.294, "formation_energy_eV_per_atom": -0.258, "structure_is_from": "the Materials Project"}, {"formula": "H2O", "space_group": "R-3", "share_of_atoms": 0.176, "formation_energy_eV_per_atom": -1.067, "structure_is_from": "the Materials Project"}, {"formula": "C", "share_of_atoms": 0.176}], "energy_above_that_mixture_meV_per_atom": 217}, "measured": ["Measured at an unlisted temperature: a = 4.902 Å, b = 7.975 Å, c = 8.413 Å, α = 100.40°, β = 102.42° and γ = 94.08° (Bentzen et al., Acta Crystallographica C, 1993; COD 2001693). The relaxed volume is 5.3% smaller. In the measured cell, the relaxed fractional coordinates put every atom but H within 0.14 Å of its measured place, and every H within 0.39 Å. A measured place of H is often rough, above all where it was found with X-rays, which hardly see H and put it too near the atom that it is bonded to.", "Measured: volume 9.23 Å³/atom (diffraction)."], "notes_on_the_results": {"notes": ["DFT reaches this structure both by itself and after a learned potential has taken the relaxation's first steps. No distortion of lower symmetry was looked for, except any that an order of spins or orbitals brings, so the crystal may be unstable against one.", "Its volume ends 5% smaller than in the measured structure from which it began. The calculation leaves out thermal and zero-point expansion.", "The strongest bonds, judged by their lengths, form separate C₄H₁₀ON groups and single Cl atoms, and the shortest contact between those is H–Cl at 2.02 Å. Between atoms other than H it is C–O at 3.04 Å.", "Another structure of this formula, a measured one (COD 2102701) in space group P2_1/c, made of separate Cl and C₄H₁₀ON groups whose atoms are bonded differently, lies 58 meV per atom below the crystal. That structure has a formation energy of −0.355 eV per atom and 8.5 Å³ per atom, and is listed with 68 atoms in its primitive cell. On its own mesh of k-points, that structure's gap is 5.9 eV in r²SCAN+rVV10.", "The relaxed crystal is itself among the listed phases, and the Materials Project or the COD lists a sample in its space group.", "No moments survive from a start with parallel spins.", "The band gap is indirect, from a point near k = (0.38, −0.44, 0.33) to a point near k = (0.03, −0.39, 0.14). The least direct gap lies at a point near k = (0.11, −0.34, 0.25). Here k is in the reciprocal axes of the conventional cell."]}, "run_times": {"relaxation_and_ground_state": ["The learned potential PET-MAD, first guess at the structure, which DFT may not use (34 atoms): 19 s on 4 vCPUs (AMD EPYC).", "r²SCAN+rVV10 single point, 2 runs (34 atoms, 36 k-points, spin-polarised): 7 to 8 s each on 16 vCPUs (AMD EPYC).", "r²SCAN+rVV10 relaxation, 4 runs (34 atoms): from 7 s (20 k-points, 9 steps) to 18 s (144 k-points, 2 steps) on 16 vCPUs (AMD EPYC), summing to 55 s.", "r²SCAN+rVV10 single point with band energies, 3 runs (34 atoms, 40 k-points): from 7 s (bands at 15 k-points) to 11 s (bands at 156 k-points) on 16 vCPUs (AMD EPYC), summing to 28 s.", "Together these used 27 vCPU-minutes."]}}